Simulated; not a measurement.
{"film": "hydrogenated amorphous carbon (a-C:H) with 36% H", "guest": "Zn", "method": "Plane-wave PAW DFT in our DFT code, at Γ, in fixed periodic cells with one added atom of the guest. Many starts were proposed by a learned potential, and r²SCAN found every structure here, with a cutoff of 330 eV, coarse grids and a held total spin. Energies are single points at those structures, with a free spin and the program's search for lower electronic states, in r²SCAN, r²SCAN+rVV10 and PBEsol at 570 eV, and in HSE06 and DD-PBE0 at 510 eV. (The cutoffs are smooth, and the program's warnings quote their upper ends, 10% higher.) Another method may prefer another site, spin or path than r²SCAN's. DD-PBE0 is PBE0 with 1/ε∞ of exact exchange, here 0.27. A full shell with a wide gap was tested for a magnetic state only in r²SCAN. There is no spin–orbit coupling, and no thermal or zero-point term. A cell's highest filled and lowest empty Kohn–Sham levels are given where they lie at the guest, shifted for its images, which can put them outside the gap.", "cells": "The film is modelled by 5 periodic cells, with no surface, which were chosen from 12 for a low energy and a wide gap. Each was built from chosen groups, with no dangling bond, by Wooten, Winer and Weaire's bond switching on our own rough springs, at a chosen 1.75 g/cm³, so its chemistry is assumed, and a deposited film has more defects. The learned potential PET-MAD-S 1.6 then relaxed each, with or without a brief anneal, and kept whichever of 20 or more local disturbances lowered it, and r²SCAN+rVV10 relaxed it to zero stress. This record uses 2 of them.", "check_against_measurements": "We found no measured energy of solution or charge level to check these against. Ten ions' bonds in silica, two silicate glasses and As₂Se₃ were a mean of 3.7% from those in X-ray absorption, and mostly too long, which missed our mark of 3%. The measured ions have compensating charges nearby, which these lack, and six are in a glass of another composition.", "known_errors": "Cells scatter by a median 0.14 eV, and in 10 trials another seed's first search moved the stablest energy by a mean of 0.15 eV (each about 6% of a typical one), and at worst by 0.65 eV. In cells four times as large, 9 energies at charge +1 moved by a mean of 0.02 eV (about 1%), 16 at +2 by 0.10 eV (2%), and 10 at higher charges by 0.25 eV (5%), and at worst by 0.53 eV. About a tenth of charged sites have a potential that is centred away from the guest, and can be further off. VASP's r²SCAN, at the same structures, differed from 21 energies of solution by a mean of 0.04 eV (1.5%). A search twice as hard found a site over 0.1 eV lower for 16 of 81 charges, and ended that much higher for 3. Real films have rarer and deeper sites, and other defects, than a few small cells do, and their density may differ.", "film_alone": {"atoms_in_a_cell": {"C": 96, "H": 54}, "density_g_per_cm3": 1.75, "r²SCAN_permittivity_at_Γ_as_a_median_of_three_cells": {"static": 3.82, "optical": 3.73}, "gap_at_Γ_eV": {"r²SCAN": 2.42, "r²SCAN+rVV10": 2.41, "PBEsol": 2.22, "HSE06": 3.15, "DD-PBE0": 4.03}}, "definitions": "An energy of solution is that of moving one atom from its own crystal (hcp Zn, relaxed in each semilocal method on a dense mesh), or from the vacuum, to the lowest site found in a cell. Any electrons go to or from the middle of that method's gap. A real contact sets another Fermi level, and each eV higher adds the charge × 1 eV, so a negative energy needn't mean that the metal dissolves. A charge is the whole cell's, and needn't be the guest's oxidation state. Its images are corrected by Kumagai and Oba's scheme. Charges from 0 to +2 were tried. A learned potential relaxed over 100 starts in a cell, in its voids and its bonds, and at each charge r²SCAN relaxed the lowest few and some others. The guest replaces no atom, so a slow reaction with the film could end lower. A charge has values only if r²SCAN leaves no loose electron, hole or spin in the film in at least half of the cells, though the film's own bonds may take up or give a pair of electrons. A level under 0 or over the gap lies in a band. Two of the film's atoms count as bonded up to 0.33 Å over their covalent radii's sum, unless both are Si, Ge, B or P and they share two or more N, O or C neighbours. A bond is listed as broken or made only if their distance also changes by over 0.5 Å, and a metal's contacts with metals, Si or Ge aren't listed.", "stablest_charge_at_mid-gap": {"r²SCAN": "0", "r²SCAN+rVV10": "0", "PBEsol": "0", "HSE06": "0", "DD-PBE0": "0"}, "methods_agree_on": {"the_sign_from_its_crystal": true, "the_sign_from_the_free_atom": false}, "by_charge": {"0": {"mean_from_its_crystal_eV": {"r²SCAN+rVV10": 1.45, "PBEsol": 1.66}, "mean_from_the_free_atom_eV": {"r²SCAN+rVV10": -0.24, "HSE06": 0.44, "DD-PBE0": 0.42}, "r²SCAN_lowest_sites": {"cell 1": {"film's_bonds_changed": {"broken": {"C–H": 1}}, "neighbours_Å": "H 1.52, C 1.97", "guest's_Bader_charge_e": 0.77, "cell's_moment_μB": 0}, "cell 2": {"from_its_crystal_eV": 1.32, "film's_bonds_changed": "none", "neighbours_Å": "none (the nearest is H at 2.72)", "guest's_Bader_charge_e": 0.07, "cell's_moment_μB": 0, "atoms_within_3.6_Å_of_the_guest_xyz": "H 0.43 -2.68 -0.02; H -1.06 2.53 -0.29; H 2.04 -1.89 0.38; H -2.79 0.30 -0.96; H 0.25 1.93 -2.29; H 2.73 0.87 -1.09; C 0.94 -1.89 2.24; H -0.58 0.19 3.14; H 1.59 2.79 -0.50; C 2.12 -2.23 1.42; C -2.46 -2.25 0.72; C -2.67 -1.31 1.67; C -3.25 -0.12 1.11; H 2.55 0.15 2.30; C -0.23 -2.53 2.37; C -3.43 -0.41 -0.40; C -2.94 -1.83 -0.52"}}}}, "charges_with_no_value": {"+1": "In r²SCAN a hole lies in the film, or in a new bond between its anions, in most or all of the cells.", "+2": "In r²SCAN a hole lies in the film, or in a new bond between its anions, in most or all of the cells."}, "doubts": ["Some of these results are doubtful; see the notes after them."], "notes_on_the_results": {"doubts": ["No lower charge than the stablest was tried.", "At charge 0 in cell 1, the film ends 1.11 eV lower in r²SCAN once the guest is taken out again, and that gain isn't counted.", "At charge 0 in cell 2, a site that was lower only by the film's own settling was passed over."]}, "run_times": ["the guest's starting places, by geometry alone, 2 runs: 29 to 51 s each on 4 vCPUs (Intel Xeon).", "relaxations with a learned potential, and not DFT, 12 runs (151 atoms): 3 to 25 s each on one shared H100.", "relaxations at each charge, in r²SCAN at the searches' cutoff, in our DFT code, 2 runs (151 atoms): 554 to 979 s each on 8 vCPUs (AMD EPYC, Intel Xeon).", "single points in r²SCAN, then r²SCAN+rVV10, then PBEsol, with the search for lower states, in our DFT code, 4 runs (150 to 151 atoms): 64 to 394 s each on 8 vCPUs (AMD EPYC, AMD EPYC 9755, Intel Xeon).", "single points in HSE06, then DD-PBE0, with the search for lower states, in our DFT code, 2 runs (150 atoms): 14 s each on one H200.", "relaxations of the film with the guest taken out, in r²SCAN at the searches' cutoff, in our DFT code, 3 runs (150 atoms): 60 to 63 s each on 4 vCPUs (AMD EPYC, AMD EPYC 9755).", "single points in r²SCAN, with the search for lower states, in our DFT code, 2 runs (150 atoms): 73 to 286 s each on 8 vCPUs (AMD EPYC, Intel Xeon).", "single points in HSE06, then DD-PBE0, with the search for lower states, in our DFT code, 2 runs (151 atoms): 13 to 17 s each on one H100.", "relaxations at each charge, in r²SCAN at the searches' cutoff, in our DFT code: 2 s on 4 vCPUs (AMD EPYC).", "the free atom in r²SCAN, in our DFT code (1 atoms): 19 s on 8 vCPUs (AMD EPYC).", "the free atom in r²SCAN+rVV10, in our DFT code (1 atoms): 18 s on 8 vCPUs (AMD EPYC).", "the free atom in PBEsol, in our DFT code (1 atoms): 8 s on 8 vCPUs (AMD EPYC).", "the free atom in HSE06, in our DFT code (1 atoms): 29 s on 8 vCPUs (AMD EPYC).", "the free atom in DD-PBE0, in our DFT code (1 atoms): 71 s on 8 vCPUs (AMD EPYC).", "the guest's own crystal, relaxed in r²SCAN, in our DFT code (2 atoms): 11 s on 8 vCPUs (AMD EPYC).", "the guest's own crystal, relaxed in r²SCAN+rVV10, in our DFT code (2 atoms): 12 s on 8 vCPUs (AMD EPYC).", "the guest's own crystal, relaxed in PBEsol, in our DFT code (2 atoms): 8 s on 8 vCPUs (AMD EPYC)."]}